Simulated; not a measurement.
{"formula": "Na2LaNpO6", "space_group": "P2_1/c", "property": "spin–orbit splittings at the band edges", "method": {"name": "r²SCAN with spin–orbit coupling", "program": "dft", "known_error": "In our tests on 11 semiconductors with no atom heavier than tellurium, r²SCAN's split-off energies were typically 5% under the measured ones (in Carrier and Wei, arXiv:cond-mat/0403409), while its gaps are usually too narrow, and its spin splittings have had only one test against measurement (Sakano et al., arXiv:1205.3005)."}, "notes": ["The bands, and so the gap, were made self-consistent with spin–orbit coupling, with no atom moved.", "The crystal has an inversion, which with time reversal keeps every level twofold, so no band's spins are split.", "Coordinates of k are in the reciprocal axes of the conventional cell.", "The remaining notes are on the crystal's structure and ground state.", "Where empty 5f levels set the gap, that in r²SCAN can be far narrower than a hybrid functional's, and we haven't tested it against measurement.", "With spin–orbit coupling a gap in r²SCAN is usually too narrow, so it needn't be nearer the real one than the gap without."], "caution": "Some of these results are doubtful; see the notes after them.", "structure": {"cell": {"a": 5.788, "b": 6.012, "c": 10.167, "beta": 124.61}, "sites": [["Na", "4e", 0.2359, 0.0416, 0.7411], ["La", "2a", 0, 0, 0], ["Np", "2d", 0.5, 0, 0.5], ["O", "4e", 0.1615, 0.1682, 0.4518], ["O", "4e", 0.2674, 0.7195, 0.4289], ["O", "4e", 0.3853, 0.0621, 0.2744]], "relaxed_in": "r²SCAN", "starting_structure": "a calculated one from the Alexandria database"}, "values": {"r²SCAN_gap_without_the_coupling_eV": 1.41, "r²SCAN_gap_with_the_coupling_eV": 1.01, "valence_top_at": "Γ", "conduction_bottom_at": "zone-boundary point k = (0.5, 0, 0)", "valence_spin_splitting_meV": 0, "valence_spin_splitting_coefficient_α_eV_Å": 0, "conduction_spin_splitting_meV": 0, "conduction_spin_splitting_coefficient_α_eV_Å": 0}, "ground_state": {"method": "r²SCAN", "program": "dft", "energy_above_hull_meV_per_atom": 53, "magnetic_order": "none"}, "notes_on_the_results": {"notes": ["Without the coupling, the valence edge at Γ has three levels within 57 meV. With it, the second pair of levels there lies 48 meV lower than the first, and the third 182 meV lower. The closest fit to one threefold level has a split-off energy of 153 meV. That doesn't count as a value, since without the coupling another level lies only 117 meV beyond them, and may be among those pairs.", "Without the coupling, the conduction edge isn't a threefold level that lies clear of the other bands, so it gets no split-off energy."]}, "run_times": {"this_property": ["r²SCAN+SOC single point with band energies (20 atoms, 36 k-points, with a search for the band edges over many further k-points): 4.4 min on 16 vCPUs (AMD EPYC)."]}}